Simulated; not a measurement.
{"formula": "MgMn3CrO8", "space_group": "Cm", "property": "electric field gradients and quadrupole couplings", "method": {"name": "r²SCAN+U (U = 1.7 eV on Mn and 1 eV on Cr)", "program": "dft", "known_error": "In our tests on 74 crystals, none a known magnet or with a U, 83 quadrupole couplings lay typically 10% from the measured ones, but small ones can be far off, and in four salts with nearly degenerate d orbitals Fe's Mössbauer splittings were mostly 1.6 to 3 times too large."}, "notes": ["The gradients are for atoms at rest. Vzz is the tensor's principal value of largest size. A coupling is the size of eQVzz/h, for the isotope's tabulated quadrupole moment Q (Stone, IAEA, INDC(NDS)-0833, 2021). A site's number counts its element's sites in the structure's order.", "The gradients are those of the magnetic state, whose order, uneven filling of the orbitals or slight distortion can give a site a gradient or an asymmetry that the structure's symmetry forbids. Where it makes a site's atoms differ, the largest is given. An NQR line leaves out the hyperfine field of that order, which would split it.", "The remaining notes are on the crystal's structure and ground state.", "In our tests on oxides, the gap in r²SCAN with a U missed measured ones by 0.5 eV on average, and was about as often too wide as too narrow.", "r²SCAN+U can choose the wrong magnetic order, or give one to a crystal that really has none."], "caution": "Some of these results are doubtful; see the notes after them.", "structure": {"cell": {"a": 10.148, "b": 5.749, "c": 5.814, "beta": 123.03}, "sites": [["Mg", "2a", 0, 0, 0], ["Mn", "2a", 0.3842, 0, 0.1288], ["Mn", "4b", 0.1314, 0.2557, 0.6225], ["Cr", "2a", 0.3836, 0, 0.6217], ["O", "2a", 0.1268, 0, 0.838], ["O", "2a", 0.1464, 0, 0.4118], ["O", "2a", 0.6156, 0, 0.8245], ["O", "2a", 0.6452, 0, 0.4271], ["O", "4b", 0.3618, 0.2271, 0.8609], ["O", "4b", 0.4125, 0.2239, 0.3963]], "relaxed_in": "r²SCAN+U (U = 1.7 eV on Mn and 1 eV on Cr)", "starting_structure": "a calculated one from the Materials Project"}, "values": {"sites": {"Mg": {"Vzz_1e21_V_per_m2": -0.3, "asymmetry": 0.04, "isotope": "25Mg", "quadrupole_coupling_size_MHz": 1.45, "highest_NQR_line_MHz": 0.435}, "Mn1": {"Vzz_1e21_V_per_m2": -2.88, "asymmetry": 0.53, "Vzz_axis": "at 57° to its shortest bond (to O)", "isotope": "55Mn", "quadrupole_coupling_size_MHz": 23.0, "highest_NQR_line_MHz": 6.57}, "Mn2": {"Vzz_1e21_V_per_m2": 2.99, "asymmetry": 0.96, "Vzz_axis": "at 81° to its shortest bond (to O)", "isotope": "55Mn", "quadrupole_coupling_size_MHz": 23.8, "highest_NQR_line_MHz": 6.35}, "Cr": {"Vzz_1e21_V_per_m2": -2.26, "asymmetry": 0.63, "isotope": "53Cr", "quadrupole_coupling_size_MHz": 8.19, "highest_NQR_line_MHz": 4.35}, "O1": {"Vzz_1e21_V_per_m2": -5.23, "asymmetry": 0.42, "isotope": "17O", "quadrupole_coupling_size_MHz": 3.24, "highest_NQR_line_MHz": 0.941}, "O2": {"Vzz_1e21_V_per_m2": -2.61, "asymmetry": 0.77, "isotope": "17O", "quadrupole_coupling_size_MHz": 1.62, "highest_NQR_line_MHz": 0.444}, "O3": {"Vzz_1e21_V_per_m2": -5.42, "asymmetry": 0.45, "isotope": "17O", "quadrupole_coupling_size_MHz": 3.35, "highest_NQR_line_MHz": 0.971}, "O4": {"Vzz_1e21_V_per_m2": -8.02, "asymmetry": 0.39, "isotope": "17O", "quadrupole_coupling_size_MHz": 4.97, "highest_NQR_line_MHz": 1.45}, "O5": {"Vzz_1e21_V_per_m2": 2.91, "asymmetry": 0.78, "isotope": "17O", "quadrupole_coupling_size_MHz": 1.8, "highest_NQR_line_MHz": 0.495}, "O6": {"Vzz_1e21_V_per_m2": 5.49, "asymmetry": 0.81, "isotope": "17O", "quadrupole_coupling_size_MHz": 3.4, "highest_NQR_line_MHz": 0.928}}}, "ground_state": {"method": "r²SCAN+U", "program": "dft", "energy_above_hull_meV_per_atom": 47, "magnetic_order": "antiferromagnetic"}, "notes_on_the_results": {"notes": ["By Löwdin's projections, Mn1's d orbitals hold 5.05 electrons, and dxy + dx²−y² − (dxz + dyz)/2 − dz² is −0.11, with z along the axis of Vzz; Mn2's d orbitals hold 4.98 electrons, and dxy + dx²−y² − (dxz + dyz)/2 − dz² is +0.04, with z along the axis of Vzz. These counts move charge from anions to cations, so they compare only between sites with like neighbours, and to about 0.03 electron. A positive imbalance makes Vzz more positive, but uneven p orbitals, which aren't counted, often outweigh it.", "Where the asymmetry is near 1, Vzz's sign and axis say little.", "The remaining notes are on the crystal's structure and ground state.", "Learned potentials relaxed some other structures of this formula and put them higher, and DFT didn't calculate them, so one may still be lower.", "The electrons with a U may settle in several states, and this is the lowest that a search found in this cell."]}, "run_times": {"this_property": ["r²SCAN+U single point with electric field gradients (26 atoms, 160 k-points, spin-polarised): 93 s on 16 vCPUs (AMD EPYC).", "r²SCAN+U single point (26 atoms, 160 k-points, spin-polarised): 96 s on 16 vCPUs (AMD EPYC).", "Together these used 50 vCPU-minutes."]}}